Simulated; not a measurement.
{"material": "amorphous C₅₂Si₂₆N₂₂ at 2.565 g/cm³", "family": "covalent amorphous films", "design": {"base": "C", "second": "Si", "second_percent": 26, "third": "N", "third_percent": 22, "fourth": null, "fourth_percent": 0, "packing": 84}, "nominal_atomic_percent": {"C": 52.0, "N": 22.0, "Si": 26.0}, "method": "One cell of this glass, which learned potentials quenched from the melt and DFT then relaxed. One cell's values scatter about the glass's. Springs hindered gas molecules from forming while it was hot, and where there is Si they also hinder any O from bonding to C or H. The density is an input. So fast a quench leaves far more dangling bonds than a real film has, and the composition may really crystallise or unmix. VASP then calculated the cells in r²SCAN+rVV10 at one k-point, without spin. A cell counts as relaxed if no force is over 0.15 eV/Å. A learned potential proposes how the ions follow a strain or a field, and directions in which it slides are pinned. That can leave one cell's modulus a fifth too high. The moduli are Voigt's averages, an upper bound. Neighbours are counted within 0.4 Å of the sum of their covalent radii but not across four-membered rings, and their means are over the atoms other than hydrogen. The mean bond length averages each kind of bond's median, and leaves out bonds to hydrogen. The formation energy is from the elements' crystals and molecules, whose runs had their own cutoff and k-meshes, with no correction. The electrons' responses are plain r²SCAN's. The spectrum is of independent electrons on a finer mesh, with the empty bands raised by HSE06's shift. The index is at 633 nm, from ε∞ in a finite field, with that spectrum's dispersion. A defect's absorption can pull a cell's index below √ε∞.", "check_against_measurements": {"summary": "Against measurements on deposited films, at their measured densities, this method's mean error, and its root-mean-square error in a change, were: Young's modulus 15% high and 31% (9 cases, and 4 with no value); index 31% high and 76% (10 cases, and 7 with no value); dielectric constant κ 4% low and 23% (13 cases, and 1 with no value). Over amorphous materials of all sorts, they were 1% high and 2% for 50 bond lengths, and 1% high and 13% for 53 coordination numbers. The index did no better than predicting no change. No formation energy or thermal conductivity was compared.", "properties": {"Young's modulus": {"bar": "missed, with an error in a change of 31%, against a bar of 22% and 143% for predicting no change", "least_change_taken_as_resolved": "37%"}, "dielectric constant κ": {"bar": "missed, with an error in a change of 23%, against a bar of 15% and 40% for predicting no change", "least_change_taken_as_resolved": "27%"}, "mean bond length": {"bar": "missed, with an error in a change of 2.7% among films, against a bar of 2% and 22% for predicting no change", "least_change_taken_as_resolved": "4%"}, "mean coordination number": {"bar": "missed, with an error in a change of 13% (15% among films), against a bar of 10% and 69% for predicting no change", "least_change_taken_as_resolved": "17%"}}, "failed": {"refractive index": "an error in a change of 76%, against a bar of 3.5% and 18% for predicting no change"}}, "atoms_in_the_cell": {"C": 52, "N": 22, "Si": 26}, "density_g_per_cm3": 2.565, "youngs_modulus_gpa": 243.087, "mean_coordination": 3.32, "mean_bond_length_angstrom": 1.679, "formation_energy_ev_per_atom": -0.046, "pressure_gpa": -8.631, "bulk_modulus_gpa": 137.079, "shear_modulus_gpa": 100.913, "hse06_gap_between_levels_at_gamma_ev": 0.716, "failures": ["It gave no response to a field. Its ε∞ was very uneven or far too large, as a level in the gap can make it, and is left out."], "structure_from_the_learned_potential": {"cubic_cell_side_angstrom": 10.249, "positions_angstrom": {"C": [[9.692, 3.109, 3.562], [3.131, 3.152, 7.076], [3.413, 0.72, 7.345], [4.061, 5.995, 6.134], [4.385, 3.409, 6.576], [8.249, 0.523, 3.756], [4.472, 5.347, 2.902], [8.224, 9.696, 2.781], [0.667, 6.443, 9.961], [9.881, 0.385, 6.243], [9.599, 3.105, 8.491], [5.916, 4.672, 5.21], [1.977, 9.729, 9.022], [8.803, 2.575, 7.335], [0.865, 3.289, 8.489], [7.598, 3.277, 7.284], [7.537, 1.278, 5.986], [9.512, 8.609, 7.768], [3.141, 8.551, 7.102], [6.668, 2.34, 6.539], [10.159, 10.151, 0.986], [5.287, 2.239, 6.464], [1.232, 0.722, 9.253], [2.111, 7.419, 7.117], [4.748, 4.749, 6.043], [7.12, 5.168, 5.199], [3.174, 5.197, 3.043], [8.344, 5.374, 4.827], [5.273, 6.604, 2.899], [1.894, 4.981, 3.198], [1.592, 1.94, 8.497], [6.175, 9.676, 4.909], [6.079, 6.875, 1.621], [2.893, 9.727, 7.882], [10.165, 0.552, 9.944], [10.108, 9.333, 6.625], [8.972, 9.426, 1.604], [4.232, 8.523, 6.1], [8.284, 8.251, 0.878], [8.793, 1.334, 6.576], [7.278, 0.437, 4.819], [1.146, 0.218, 1.679], [4.453, 0.847, 6.236], [9.45, 1.511, 3.608], [5.04, 9.744, 5.816], [5.32, 7.416, 4.089], [7.175, 8.674, 2.931], [2.892, 6.062, 7.199], [4.515, 7.247, 5.405], [7.17, 7.852, 1.818], [6.216, 8.583, 3.999], [2.763, 1.912, 7.688]], "N": [[8.316, 8.8, 8.158], [3.228, 4.382, 9.772], [5.755, 9.208, 9.818], [5.986, 1.293, 1.423], [1.877, 2.027, 4.53], [3.51, 2.006, 0.931], [1.671, 7.835, 2.143], [7.035, 3.83, 2.758], [8.071, 5.513, 9.873], [7.442, 0.741, 9.417], [5.887, 3.806, 0.329], [5.405, 6.264, 9.237], [9.642, 5.873, 7.415], [3.574, 0.173, 3.121], [0.386, 6.963, 4.691], [3.384, 7.322, 10.094], [0.789, 4.388, 5.701], [1.428, 9.527, 4.449], [9.52, 5.817, 2.217], [4.606, 2.446, 3.584], [8.5, 2.518, 0.917], [0.994, 3.02, 0.979]], "Si": [[9.893, 5.687, 5.697], [8.834, 1.745, 9.639], [6.39, 5.464, 0.144], [3.515, 1.393, 4.465], [8.553, 4.675, 8.334], [5.789, 0.8, 9.927], [0.773, 6.506, 3.017], [9.884, 2.423, 1.899], [6.895, 2.796, 1.388], [5.498, 3.939, 3.586], [1.123, 3.581, 4.229], [1.789, 4.363, 7.09], [7.518, 9.235, 9.553], [9.21, 6.47, 0.595], [1.833, 7.853, 0.315], [4.405, 3.014, 10.049], [0.414, 7.117, 8.206], [1.046, 8.287, 5.593], [5.058, 7.694, 10.246], [1.466, 4.245, 10.032], [3.708, 5.928, 9.028], [1.895, 1.567, 0.762], [0.595, 0.81, 4.678], [4.47, 1.367, 2.219], [2.058, 9.459, 2.856], [8.584, 4.559, 3.203]]}}, "structure_relaxed_by_dft": {"cubic_cell_side_angstrom": 10.249, "positions_angstrom": {"C": [[9.732, 3.143, 3.553], [3.124, 3.244, 7.084], [3.382, 0.819, 7.225], [4.046, 6.049, 6.144], [4.367, 3.473, 6.549], [8.28, 0.515, 3.743], [4.471, 5.39, 2.867], [8.246, 9.689, 2.768], [0.57, 6.847, 10.049], [9.872, 0.416, 6.202], [9.588, 3.126, 8.538], [5.876, 4.715, 5.183], [1.803, 9.765, 8.662], [8.812, 2.631, 7.342], [0.854, 3.312, 8.55], [7.607, 3.329, 7.267], [7.559, 1.334, 5.963], [9.355, 8.659, 7.671], [3.121, 8.627, 6.978], [6.679, 2.397, 6.496], [10.205, 10.022, 0.878], [5.29, 2.292, 6.42], [1.201, 0.738, 9.11], [2.118, 7.501, 7.096], [4.708, 4.806, 6.013], [7.081, 5.184, 5.189], [3.203, 5.168, 3.155], [8.317, 5.419, 4.877], [5.276, 6.63, 2.929], [1.94, 4.852, 3.291], [1.562, 2.001, 8.437], [6.207, 9.712, 4.908], [6.075, 6.895, 1.645], [2.792, 9.84, 7.644], [10.161, 0.502, 9.925], [9.969, 9.327, 6.518], [8.979, 9.414, 1.579], [4.251, 8.578, 6.062], [8.243, 8.256, 0.874], [8.81, 1.391, 6.553], [7.314, 0.466, 4.799], [1.42, 9.847, 1.306], [4.478, 0.929, 6.187], [9.514, 1.441, 3.548], [5.065, 9.801, 5.791], [5.333, 7.441, 4.102], [7.192, 8.686, 2.939], [2.864, 6.137, 7.22], [4.529, 7.283, 5.413], [7.155, 7.868, 1.818], [6.238, 8.601, 4.011], [2.741, 1.993, 7.637]], "N": [[8.141, 8.814, 8.036], [3.248, 4.322, 9.829], [5.722, 9.233, 9.844], [6.02, 1.319, 1.415], [1.895, 1.998, 4.57], [3.573, 1.791, 0.784], [1.799, 7.612, 2.415], [7.054, 3.835, 2.768], [8.065, 5.56, 9.919], [7.464, 0.72, 9.412], [5.919, 3.801, 0.33], [5.338, 6.284, 9.301], [9.69, 5.931, 7.517], [3.56, 0.166, 3.113], [0.38, 6.85, 4.77], [3.317, 7.411, 10.183], [0.717, 4.299, 5.81], [1.408, 9.499, 4.442], [9.55, 5.798, 2.253], [4.581, 2.461, 3.507], [8.531, 2.534, 0.915], [1.096, 2.658, 1.054]], "Si": [[9.853, 5.629, 5.806], [8.826, 1.736, 9.658], [6.377, 5.482, 0.175], [3.524, 1.413, 4.423], [8.592, 4.746, 8.401], [5.825, 0.807, 9.941], [0.815, 6.363, 3.12], [9.89, 2.373, 1.94], [6.93, 2.818, 1.389], [5.499, 3.955, 3.558], [1.126, 3.549, 4.326], [1.758, 4.455, 7.171], [7.487, 9.205, 9.54], [9.207, 6.538, 0.647], [1.814, 7.925, 0.648], [4.466, 2.973, 10.013], [0.439, 7.367, 8.288], [0.971, 8.251, 5.566], [5.009, 7.719, 0.051], [1.534, 4.012, 10.202], [3.627, 5.967, 9.122], [1.983, 1.229, 0.625], [0.628, 0.793, 4.682], [4.485, 1.334, 2.174], [2.126, 9.298, 2.904], [8.589, 4.587, 3.245]]}}, "run_times": ["melt and quenches on learned NEPs in LAMMPS, and an anneal on PET-MAD-S 1.6, 6 runs (100 atoms): 5,557 to 5,760 s each on 4 vCPUs (AMD EPYC).", "r²SCAN+rVV10 relaxation in VASP, 6 runs (100 atoms): 255 to 823 s each on 16 vCPUs (AMD EPYC, Intel Xeon).", "r²SCAN response to a field in VASP, with no result: 46 s on 16 vCPUs (AMD EPYC).", "r²SCAN+rVV10 elastic constants in VASP, 6 runs (100 atoms): 578 to 1,518 s each on 16 vCPUs (AMD EPYC, Intel Xeon).", "HSE06 levels in VASP, 4 runs (100 atoms): 63 to 508 s each on 16 vCPUs (AMD EPYC, Intel Xeon).", "r²SCAN optical spectrum in VASP, 4 runs (100 atoms): 386 to 500 s each on 16 vCPUs (AMD EPYC, Intel Xeon).", "r²SCAN response to a field in VASP, 3 runs (100 atoms): 1,387 to 2,911 s each on 16 vCPUs (AMD EPYC, Intel Xeon).", "r²SCAN+rVV10 force constants in VASP, 3 runs (100 atoms): 428 to 486 s each on 16 vCPUs (Intel Xeon)."]}